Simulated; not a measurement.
{"formula": "IrS2", "space_group": "Pnma", "property": "point defect", "of": {"defect": "Se on S's site", "site": ["S", "4c", 0.4914, 0.25, 0.723]}, "method": {"name": "HSE06 supercell at one k-point, with the atoms held where r²SCAN left them after a search in PBEsol, and corrected for its size", "program": "VASP 6.6.1, with our DFT code for the band gap and the permittivities, and pydefect 0.10.1 for the correction", "known_error": "This sort of defect wasn't checked systematically, but donors' levels deeper than 0.1 eV were 0.3 eV from measured ones on average, and anion vacancies' 0.5 eV."}, "notes": ["VASP then ran HSE06 on one of the defect's structures and on the perfect cell, with the atoms held. Those are the states that were stable in r²SCAN or might become so, and the hybrid hasn't tested any other charge. The valence-band top is the perfect cell's highest level, moved by r²SCAN's step from its k-point to the true top, and the gap of 1.1 eV is HSE06's by our DFT code. These values leave out spin–orbit coupling, which hardly changes the ground state's gap.", "An electron that might trap itself beside it wasn't sought. Only the nearest neighbours are listed, so longer bonds may be left out."], "caution": "The crystal's structure or ground state is in some doubt; see the notes after the results.", "values": {"host_band_gap_eV": 1.13, "stable_charges": [0], "transition_levels": []}, "structure": {"cell": {"a": 19.949, "b": 3.58, "c": 5.655}, "sites": [["Ir", "4c", 0.0773, 0.25, 0.0733], ["Ir", "4c", 0.3038, 0.25, 0.0588], ["S", "4c", 0.1237, 0.25, 0.4531], ["S", "4c", 0.2633, 0.25, 0.6792], ["S", "4c", 0.3591, 0.25, 0.4366], ["S", "4c", 0.4914, 0.25, 0.723]], "relaxed_in": "r²SCAN", "starting_structure": "a measured one from the Crystallography Open Database"}, "ground_state": {"method": "r²SCAN", "program": "our DFT code", "energy_above_hull_meV_per_atom": 0, "magnetic_order": "none"}, "notes_on_the_results": {"notes": ["Charges from +2 to −2 were calculated, in a supercell of 96 atoms whose images lie 9.1 Å apart. There, at one mean-value k-point, away from Γ, VASP relaxed 17 defect structures with PBEsol, and then, with r²SCAN, the best at each charge that the defect held. A relaxation stops, often at its first step in the second functional, once it is predicted to gain under 4 meV more in the first or 8 meV in the second, and that gain is counted. One that runs out of steps may have up to 50 meV left. The size correction (after Kumagai and Oba) uses a static permittivity of 14.5 to 18.8 by axis. Of three sites it is on the one that is lowest at a charge of 0, by 0.19 and 0.34 eV in PBEsol. Its other charges were started only there, and on another site its levels may differ. Of the four sites that S has, only three were calculated.", "The defect is neutral at every Fermi level, with no level found in the gap. No positive state was found to be stable in the gap. No negative state was found to be stable in the gap.", "Counting from the valence-band top, the study from r²SCAN's energies, in the same gap, has no level in the gap.", "At a charge of 0, it has 3 Ir at 2.51 Å, where S had 3 Ir at 2.40 Å.", "The remaining notes are on the crystal's structure and ground state.", "Only estimates put some other structures of this formula higher, so one may still be lower. They rest partly on stored DFT results in our DFT code's r²SCAN, and partly on a structure that a learned potential relaxed, and DFT didn't.", "At its size, the gap in r²SCAN is typically 20 to 40% too narrow, by our tests, and can be under half the real one."]}, "run_times": {"this_property": ["Our DFT code, r²SCAN single point (24 atoms, 24 k-points): 14 s on 4 vCPUs (AMD EPYC).", "Our DFT code, HSE06 single point with band energies (24 atoms, 42 k-points, bands at 4 k-points): 3.2 min on 32 vCPUs (AMD EPYC).", "Our DFT code, r²SCAN single point with band energies (24 atoms, 80 k-points, bands at 4 k-points): 9 s on 16 vCPUs (AMD EPYC).", "Our DFT code, r²SCAN DFPT Γ-point phonons, permittivity and Born charges with their ground state (24 atoms, 96 k-points, further k-points of its own for the field's response): 4.4 min on 16 vCPUs (AMD EPYC).", "pydefect, finite-size charge corrections, 12 runs: 2 to 3 s each on 4 vCPUs, summing to 26 s.", "Its runs, timed or not, include those on the perfect crystal, and the semilocal search for the defect's structures."]}}